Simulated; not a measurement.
{"series": "on Si(100)-(2×1), with one H on each dimer atom: MCl₅ swaps Cl for the hydrogen of Si–H", "what_changes": "the central atom M", "about": "These values are gathered from the members' own records, and the series may have further members that aren't given here. A pair of members is compared in the methods that have both. The methods disagree on it if two put it in opposite orders, each by more than any stated margin, and it's otherwise too close to tell if one is within that margin. Signs are counted likewise. A percentage is null where the mean size is within the margin. Agreement between methods doesn't show that they're right.", "quantities": [{"quantity": "the adsorption energy, in eV", "methods_and_checks": [{"for": ["Ta"], "about": "Plane-wave PAW DFT on slabs in VASP 6.6.1, with no zero-point terms. A learned potential proposed the structures, r²SCAN+rVV10 converged them, and any other method is a single point on those. This sort of step hasn't been checked against measurements. Where 17 of our saddles' energies from the gas were set against experiments, mostly for small molecules on silicon and metals, r²SCAN+rVV10 was off by 0.38 eV on average (70% of their mean size), and too low in 16. On the same structures the error was 0.30 eV (55%) in rev-vdW-DF2, 0.28 eV (51%) in RPBE. These checks, and any counts of repeated searches, are from calculations in our DFT code, another code. On our DFT code's structures for 81 cases, VASP's barriers and energies differed from that code's by a mean 0.016 eV in r²SCAN+rVV10 (1.4% of their mean size), by 0.009 eV or less in HSE06-D3(BJ) and RPBE (under 1%), and by 0.031 eV in rev-vdW-DF2 (3%). In the 38 quickest of 64 cases that were repeated whole, r²SCAN+rVV10's values differed by a median 0.013 eV (1%). But three of those searches ended with another path or site, and had values up to fourfold, or 1.5 eV, apart. RPBE has no dispersion term, so can put a state that dispersion binds, as it does a large adsorbed molecule, far too high. The methods' agreement is therefore also counted without it. A value “on a cluster” is a hybrid's on the slab, corrected to the named method on a cluster that is cut from it, and so isn't independent of that hybrid's."}, {"for": ["W"], "about": "Plane-wave PAW DFT on slabs in VASP 6.6.1, with no zero-point terms. A learned potential proposed the structures, r²SCAN+rVV10 converged them, and any other method is a single point on those. This sort of step hasn't been checked against measurements. Where 17 of our saddles' energies from the gas were set against experiments, mostly for small molecules on silicon and metals, r²SCAN+rVV10 was off by 0.38 eV on average (70% of their mean size), and too low in 16. On the same structures the error was 0.30 eV (55%) in rev-vdW-DF2, 0.28 eV (51%) in RPBE. These checks, and any counts of repeated searches, are from calculations in our DFT code, another code. On our DFT code's structures for 81 cases, VASP's barriers and energies differed from that code's by a mean 0.016 eV in r²SCAN+rVV10 (1.4% of their mean size), by 0.009 eV or less in HSE06-D3(BJ) and RPBE (under 1%), and by 0.031 eV in rev-vdW-DF2 (3%). In the 38 quickest of 64 cases that were repeated whole, r²SCAN+rVV10's values differed by a median 0.013 eV (1%). But three of those searches ended with another path or site, and had values up to fourfold, or 1.5 eV, apart. RPBE has no dispersion term, so can put a state that dispersion binds, as it does a large adsorbed molecule, far too high. The methods' agreement is therefore also counted without it."}], "members": [{"member": "Ta", "r²SCAN+rVV10": -0.77, "HSE06-D3(BJ)": -1.0, "rev-vdW-DF2": -0.77, "RPBE": 0.4, "ωB97M-V on a cluster": -0.94}, {"member": "W", "r²SCAN+rVV10": -0.8, "HSE06-D3(BJ)": -1.06, "rev-vdW-DF2": -0.81, "RPBE": 0.48}], "agreement": {"margin": 0.03, "all methods but RPBE and ωB97M-V on a cluster": {"on_each_member's_sign": {"agree": 2, "disagree": 0}, "on_each_pair's_order": {"agree": 0, "disagree": 0, "too_close_to_tell": 1}}, "all methods": {"on_each_member's_sign": {"agree": 0, "disagree": 2}, "on_each_pair's_order": {"agree": 0, "disagree": 1}}, "HSE06-D3(BJ) against r²SCAN+rVV10": {"on_each_member's_sign": {"agree": 2, "disagree": 0}, "on_each_pair's_order": {"agree": 0, "disagree": 0, "too_close_to_tell": 1}, "mean_difference": -0.245, "mean_absolute_difference_as_percent_of_the_mean_size": 31.2, "mean_absolute_difference_in_changes_between_members_as_percent_of_their_mean_size": 100.0}, "rev-vdW-DF2 against r²SCAN+rVV10": {"on_each_member's_sign": {"agree": 2, "disagree": 0}, "on_each_pair's_order": {"agree": 0, "disagree": 0, "too_close_to_tell": 1}, "mean_difference": -0.005, "mean_absolute_difference_as_percent_of_the_mean_size": 0.6, "mean_absolute_difference_in_changes_between_members_as_percent_of_their_mean_size": 33.3}, "RPBE against r²SCAN+rVV10": {"on_each_member's_sign": {"agree": 0, "disagree": 2}, "on_each_pair's_order": {"agree": 0, "disagree": 0, "too_close_to_tell": 1}, "mean_difference": 1.23, "mean_absolute_difference_as_percent_of_the_mean_size": 156.1, "mean_absolute_difference_in_changes_between_members_as_percent_of_their_mean_size": 366.7}}}, {"quantity": "the reaction energy, in eV", "methods_and_checks": [{"for": ["Ta"], "about": "Plane-wave PAW DFT on slabs in VASP 6.6.1, with no zero-point terms. A learned potential proposed the structures, r²SCAN+rVV10 converged them, and any other method is a single point on those. This sort of step hasn't been checked against measurements. Where 17 of our saddles' energies from the gas were set against experiments, mostly for small molecules on silicon and metals, r²SCAN+rVV10 was off by 0.38 eV on average (70% of their mean size), and too low in 16. On the same structures the error was 0.30 eV (55%) in rev-vdW-DF2, 0.28 eV (51%) in RPBE. These checks, and any counts of repeated searches, are from calculations in our DFT code, another code. On our DFT code's structures for 81 cases, VASP's barriers and energies differed from that code's by a mean 0.016 eV in r²SCAN+rVV10 (1.4% of their mean size), by 0.009 eV or less in HSE06-D3(BJ) and RPBE (under 1%), and by 0.031 eV in rev-vdW-DF2 (3%). In the 38 quickest of 64 cases that were repeated whole, r²SCAN+rVV10's values differed by a median 0.013 eV (1%). But three of those searches ended with another path or site, and had values up to fourfold, or 1.5 eV, apart. RPBE has no dispersion term, so can put a state that dispersion binds, as it does a large adsorbed molecule, far too high. The methods' agreement is therefore also counted without it. A value “on a cluster” is a hybrid's on the slab, corrected to the named method on a cluster that is cut from it, and so isn't independent of that hybrid's."}, {"for": ["W"], "about": "Plane-wave PAW DFT on slabs in VASP 6.6.1, with no zero-point terms. A learned potential proposed the structures, r²SCAN+rVV10 converged them, and any other method is a single point on those. This sort of step hasn't been checked against measurements. Where 17 of our saddles' energies from the gas were set against experiments, mostly for small molecules on silicon and metals, r²SCAN+rVV10 was off by 0.38 eV on average (70% of their mean size), and too low in 16. On the same structures the error was 0.30 eV (55%) in rev-vdW-DF2, 0.28 eV (51%) in RPBE. These checks, and any counts of repeated searches, are from calculations in our DFT code, another code. On our DFT code's structures for 81 cases, VASP's barriers and energies differed from that code's by a mean 0.016 eV in r²SCAN+rVV10 (1.4% of their mean size), by 0.009 eV or less in HSE06-D3(BJ) and RPBE (under 1%), and by 0.031 eV in rev-vdW-DF2 (3%). In the 38 quickest of 64 cases that were repeated whole, r²SCAN+rVV10's values differed by a median 0.013 eV (1%). But three of those searches ended with another path or site, and had values up to fourfold, or 1.5 eV, apart. RPBE has no dispersion term, so can put a state that dispersion binds, as it does a large adsorbed molecule, far too high. The methods' agreement is therefore also counted without it."}], "members": [{"member": "Ta", "r²SCAN+rVV10": 0.37, "HSE06-D3(BJ)": 0.23, "rev-vdW-DF2": 0.34, "RPBE": 0.36, "ωB97M-V on a cluster": 0.18}, {"member": "W", "r²SCAN+rVV10": 0.01, "HSE06-D3(BJ)": -0.13, "rev-vdW-DF2": 0.01, "RPBE": 0.01}], "agreement": {"margin": 0.03, "all methods but RPBE and ωB97M-V on a cluster": {"on_each_member's_sign": {"agree": 1, "disagree": 0, "too_close_to_tell": 1}, "on_each_pair's_order": {"agree": 1, "disagree": 0}}, "all methods": {"on_each_member's_sign": {"agree": 1, "disagree": 0, "too_close_to_tell": 1}, "on_each_pair's_order": {"agree": 1, "disagree": 0}}, "HSE06-D3(BJ) against r²SCAN+rVV10": {"on_each_member's_sign": {"agree": 1, "disagree": 0, "too_close_to_tell": 1}, "on_each_pair's_order": {"agree": 1, "disagree": 0}, "mean_difference": -0.14, "mean_absolute_difference_as_percent_of_the_mean_size": 73.7, "mean_absolute_difference_in_changes_between_members_as_percent_of_their_mean_size": 0.0}, "rev-vdW-DF2 against r²SCAN+rVV10": {"on_each_member's_sign": {"agree": 1, "disagree": 0, "too_close_to_tell": 1}, "on_each_pair's_order": {"agree": 1, "disagree": 0}, "mean_difference": -0.015, "mean_absolute_difference_as_percent_of_the_mean_size": 7.9, "mean_absolute_difference_in_changes_between_members_as_percent_of_their_mean_size": 8.3}, "RPBE against r²SCAN+rVV10": {"on_each_member's_sign": {"agree": 1, "disagree": 0, "too_close_to_tell": 1}, "on_each_pair's_order": {"agree": 1, "disagree": 0}, "mean_difference": -0.005, "mean_absolute_difference_as_percent_of_the_mean_size": 2.6, "mean_absolute_difference_in_changes_between_members_as_percent_of_their_mean_size": 2.8}}}]}